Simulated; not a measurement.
{"material": "amorphous SiO₂/largely crystalline HfO₂ with an oxide layer of 50% Al and 50% Lu", "family": "dipole layers between amorphous silica and largely crystalline hafnia", "design": {"dopant": "Al", "codopant": "Lu", "share": 50}, "added_cations_1e14_per_cm2": {"Al": 3.63, "Lu": 3.63}, "method": "Learned potentials made this structure. NEP89 quenched the two films, and PET-MAD relaxed them, and then, with every mass set to 25 u, melted the middle of the stack at 5000 K, held it at 3200 K for 4.5 ps, cooled it to 1400 K in 9 ps and then to 100 K, and relaxed it. r²SCAN at 500 eV (PAW, Γ point, dipole correction) then relaxed it for up to 12 steps, towards 0.12 eV/Å. Atoms tagged 0 stayed where the potentials put them, and those tagged 2 moved as one body. The undoped stacks' and crystalline oxides' values were calculated beforehand in the DFT code, with the same PAW files. A threshold shift is the vacuum step of a blank, which is the same stack with a layer of HfO₂, less this stack's.", "check_against_measurements": "This method missed its check: for six elements, differences between mean shifts were 0.32 V off, where 0.25 was allowed and predicting no change gives 0.44. That supports a large change's direction, and not its size. The other quantities are unchecked. Measured with Al alone, in other stacks: +40 mV for each 10¹⁴/cm² (Suarez-Segovia et al., IEEE Electron Device Letters), and +0.12 V for 0.56 nm of its oxide (Zheng et al., IEEE Transactions on Electron Devices, 2022). No measured shift was compared for Lu.", "limits": "There is no silicon channel, gate metal or fixed charge, and the layer was put at the interface by hand. The potentials have no explicit long-range electrostatics. PET-MAD's energies favour large dipoles more than r²SCAN's do, so it probably exaggerates differences between layers. The slab's free faces can set its gap. The melt's height is fixed by an assumed volume for each oxide, which the added thickness mostly repeats.", "note": "This is one small glass. Its step scatters from glass to glass by 0.6 to 1.2 V, depending on the layer, so only the mean of many is a prediction. A state's shares are as the DFT code divides it among the atoms, and another division would give other shares.", "zero_of_the_shifts": "The blank only adds HfO₂ to HfO₂, which should shift nothing, yet its vacuum step lies 0.26 ± 0.05 V from that of the stack with no layer, for an unknown cause. So the zero of these shifts is unsure by about that much, and those from the blank were mostly more negative than the measured ones. This layer's mean shift is negative from the blank and positive from the stack with no layer, so the calculation doesn't show which way it moves a threshold.", "threshold_shift_of_all_cells_V": {"mean": -0.135, "standard_error": 0.084, "cells": 128, "mean_from_the_stack_with_no_layer": 0.13}, "r2SCAN": {"vacuum_step_hafnia_less_silica_eV": -1.468, "slab_gap_eV": 4.25, "highest_filled_state_shares": {"Si": 0.0, "O": 0.95, "Hf": 0.05, "Lu": 0.0, "Al": 0.0}, "lowest_empty_state_shares": {"Si": 0.0, "O": 0.52, "Hf": 0.45, "Lu": 0.02, "Al": 0.01}, "threshold_shift_V": -0.553, "largest_force_left_eV_per_angstrom": 0.109, "dopants": {"Al": {"effective_coordination_number": 4.62, "oxygen_bond_angstrom": 1.842, "share_of_its_oxygens_on_Si": 0.36, "share_of_its_oxygens_on_Hf": 0.5}, "Lu": {"effective_coordination_number": 4.82, "oxygen_bond_angstrom": 2.188, "share_of_its_oxygens_on_Si": 0.53, "share_of_its_oxygens_on_Hf": 0.59}}, "Si_O_Si_bridges": 42, "oxygens_on_one_Si": 12, "O_O_bonds": 0}, "structure_from_the_learned_potentials": {"cell_angstrom": [10.5, 10.5, 29.0], "elements": "Si O O Si O O Si O O O O O O O O O O O Si Si O Si O O O O Si Si O O Si O O Si Si O Si O Si Si O O O O Si Si O O O O O O O Si Si O O O Si Si Si O O Si O O O Si O O O Si O Hf Hf O Hf O O O Hf O O Hf O O O O O O Hf Hf Hf O O O O Hf O Hf Hf O O Hf Hf O O Hf O Hf Hf O Hf O Hf O Hf O O O O O Hf O O Hf O O O Hf O O O O O O O O O O O Hf O Hf Lu O O O O Lu O Al Al O O Al O Lu Al O O Lu O O", "tags": "11011001011100100110111101100100010001010000011110010010001101101000101011122212211221222112121122221112122112222112111122112212112121122122111211111111111111111111", "positions_angstrom": [[5.678, 2.002, 12.919], [3.084, 6.487, 10.091], [6.627, 9.704, 5.58], [9.506, 1.703, 12.114], [8.548, 5.764, 12.418], [6.718, 4.893, 7.774], [4.509, 2.993, 8.487], [5.875, 2.943, 9.353], [7.6, 8.615, 7.872], [9.407, 2.659, 13.485], [6.091, 6.311, 11.557], [6.722, 9.563, 10.215], [5.556, 5.339, 5.437], [1.045, 4.351, 6.098], [4.189, 9.827, 10.085], [8.348, 3.036, 8.437], [1.243, 9.675, 5.711], [7.661, 4.658, 10.284], [1.645, 6.242, 10.91], [0.204, 8.68, 6.488], [3.678, 8.804, 14.555], [5.44, 9.879, 11.136], [2.782, 0.114, 12.499], [0.653, 7.419, 10.337], [4.457, 6.346, 7.556], [0.362, 0.856, 12.456], [5.507, 7.144, 12.789], [7.862, 9.688, 6.657], [9.864, 2.401, 6.4], [1.117, 4.694, 10.59], [4.021, 10.445, 8.597], [7.293, 3.114, 5.989], [2.915, 6.08, 5.464], [0.823, 3.156, 10.101], [3.371, 5.82, 8.619], [4.822, 3.277, 6.908], [7.117, 3.914, 9.018], [9.268, 9.341, 10.003], [1.555, 5.878, 6.353], [7.647, 6.015, 11.13], [3.652, 4.265, 9.037], [3.831, 10.454, 5.476], [1.917, 5.953, 7.934], [3.85, 1.557, 8.686], [6.113, 4.17, 6.435], [1.651, 0.623, 11.482], [7.965, 7.182, 10.059], [4.291, 2.615, 13.627], [5.521, 8.769, 12.376], [1.891, 1.73, 6.329], [5.171, 9.845, 7.615], [1.909, 2.084, 10.749], [8.015, 0.734, 7.146], [0.844, 2.901, 6.834], [6.509, 7.288, 15.625], [9.223, 9.119, 5.979], [2.683, 10.059, 7.761], [0.941, 3.118, 8.447], [0.298, 8.884, 9.713], [7.87, 8.683, 9.5], [2.395, 0.167, 6.274], [4.124, 6.522, 13.276], [6.218, 1.176, 14.283], [8.362, 2.306, 6.966], [1.272, 10.01, 10.355], [4.749, 7.971, 5.558], [0.517, 7.113, 6.096], [4.431, 6.442, 5.942], [1.817, 6.32, 12.525], [0.293, 8.938, 8.094], [9.903, 2.615, 10.792], [5.069, 9.499, 6.016], [6.495, 8.951, 15.561], [6.031, 2.137, 19.35], [0.346, 9.324, 15.963], [3.669, 9.214, 21.744], [4.786, 7.465, 22.032], [6.151, 0.462, 23.505], [2.286, 7.907, 19.418], [3.667, 5.719, 21.744], [4.784, 0.464, 22.03], [9.315, 10.464, 15.183], [1.811, 9.709, 17.354], [7.45, 9.208, 23.133], [3.669, 2.216, 21.742], [7.364, 7.794, 18.903], [8.919, 5.711, 21.744], [6.195, 2.208, 21.546], [8.594, 0.458, 23.555], [6.631, 3.226, 12.593], [7.722, 4.34, 17.046], [2.201, 9.212, 23.137], [4.99, 2.34, 15.657], [3.345, 3.966, 23.556], [5.72, 5.1, 17.647], [0.142, 5.564, 18.31], [8.594, 3.956, 23.554], [4.784, 3.967, 22.03], [8.599, 7.46, 23.561], [7.446, 2.207, 23.131], [3.501, 0.362, 18.063], [7.201, 0.262, 18.962], [9.293, 4.304, 15.79], [2.198, 2.214, 23.132], [9.186, 7.144, 18.16], [0.902, 3.965, 23.506], [8.92, 9.208, 21.744], [0.981, 9.44, 19.341], [6.696, 3.464, 15.57], [10.038, 7.46, 22.036], [10.034, 3.959, 22.031], [0.949, 9.203, 21.553], [7.449, 5.709, 23.133], [7.696, 6.52, 16.392], [6.001, 9.142, 19.4], [3.35, 7.467, 23.563], [9.03, 0.818, 18.318], [10.162, 1.846, 17.046], [4.731, 9.286, 17.789], [4.869, 0.457, 19.861], [6.197, 9.206, 21.549], [6.157, 7.46, 23.506], [1.649, 6.142, 19.465], [1.342, 3.59, 14.92], [6.152, 3.963, 23.504], [2.198, 5.715, 23.136], [2.786, 5.494, 17.938], [0.945, 2.208, 21.548], [5.357, 3.97, 19.955], [0.084, 2.07, 15.137], [6.196, 5.71, 21.548], [10.053, 0.474, 19.913], [0.947, 5.708, 21.55], [4.098, 0.432, 15.916], [8.286, 0.679, 12.234], [3.344, 0.466, 23.555], [8.918, 2.207, 21.74], [5.028, 7.38, 19.936], [0.907, 7.459, 23.512], [0.903, 0.464, 23.506], [8.121, 5.384, 18.814], [6.248, 5.824, 19.436], [10.367, 7.368, 16.431], [10.034, 0.459, 22.031], [7.656, 10.197, 13.975], [7.699, 2.652, 18.267], [2.257, 0.412, 19.547], [5.461, 0.856, 11.788], [10.25, 7.547, 19.855], [0.787, 5.333, 16.272], [4.978, 7.092, 16.201], [4.703, 9.16, 15.955], [4.154, 5.544, 16.802], [2.428, 6.14, 15.201], [4.743, 2.065, 17.773], [2.588, 7.372, 13.938], [1.299, 8.662, 14.259], [3.007, 4.484, 13.885], [2.503, 10.093, 14.136], [9.704, 9.396, 17.874], [4.032, 4.116, 15.74], [8.009, 4.262, 13.77], [1.432, 0.616, 15.096], [6.588, 6.9, 14.032]]}, "structure_after_r2SCAN": {"cell_angstrom": [10.5, 10.5, 29.0], "elements": "Si O O Si O O Si O O O O O O O O O O O Si Si O Si O O O O Si Si O O Si O O Si Si O Si O Si Si O O O O Si Si O O O O O O O Si Si O O O Si Si Si O O Si O O O Si O O O Si O Hf Hf O Hf O O O Hf O O Hf O O O O O O Hf Hf Hf O O O O Hf O Hf Hf O O Hf Hf O O Hf O Hf Hf O Hf O Hf O Hf O O O O O Hf O O Hf O O O Hf O O O O O O O O O O O Hf O Hf Lu O O O O Lu O Al Al O O Al O Lu Al O O Lu O O", "tags": "11011001011100100110111101100100010001010000011110010010001101101000101011122212211221222112121122221112122112222112111122112212112121122122111211111111111111111111", "positions_angstrom": [[5.583, 2.216, 12.674], [3.078, 6.534, 10.069], [6.627, 9.704, 5.58], [9.414, 1.885, 11.955], [8.531, 5.982, 12.322], [6.718, 4.893, 7.774], [4.509, 2.993, 8.487], [5.873, 2.954, 9.359], [7.6, 8.615, 7.872], [9.253, 2.868, 13.283], [6.075, 6.468, 11.391], [6.728, 9.691, 10.12], [5.556, 5.339, 5.437], [1.045, 4.351, 6.098], [4.167, 9.798, 10.069], [8.348, 3.036, 8.437], [1.243, 9.675, 5.711], [7.677, 4.751, 10.222], [1.612, 6.372, 10.85], [0.204, 8.68, 6.488], [3.679, 8.978, 14.313], [5.456, 9.995, 11.042], [2.751, 0.364, 12.464], [0.666, 7.587, 10.332], [4.457, 6.346, 7.556], [0.272, 1.076, 12.393], [5.484, 7.288, 12.629], [7.862, 9.688, 6.657], [9.864, 2.401, 6.4], [1.068, 4.84, 10.523], [4.021, 10.445, 8.597], [7.293, 3.114, 5.989], [2.915, 6.08, 5.464], [0.805, 3.293, 10.06], [3.371, 5.82, 8.619], [4.822, 3.277, 6.908], [7.117, 3.914, 9.018], [9.266, 9.499, 9.962], [1.555, 5.878, 6.353], [7.644, 6.138, 11.018], [3.652, 4.265, 9.037], [3.831, 10.454, 5.476], [1.917, 5.953, 7.934], [3.85, 1.557, 8.686], [6.113, 4.17, 6.435], [1.601, 0.817, 11.466], [8.04, 7.297, 9.993], [4.185, 2.841, 13.335], [5.616, 8.931, 12.306], [1.891, 1.73, 6.329], [5.171, 9.845, 7.615], [1.895, 2.282, 10.766], [8.015, 0.734, 7.146], [0.844, 2.901, 6.834], [6.409, 7.532, 15.436], [9.223, 9.119, 5.979], [2.683, 10.059, 7.761], [0.941, 3.118, 8.447], [0.298, 9.038, 9.7], [7.893, 8.794, 9.467], [2.395, 0.167, 6.274], [4.055, 6.734, 13.038], [6.116, 1.419, 14.06], [8.362, 2.306, 6.966], [1.241, 10.206, 10.322], [4.749, 7.971, 5.558], [0.517, 7.113, 6.096], [4.431, 6.442, 5.942], [1.731, 6.454, 12.472], [0.293, 8.938, 8.094], [9.864, 2.777, 10.663], [5.069, 9.499, 6.016], [6.429, 9.183, 15.315], [5.815, 2.492, 19.031], [0.219, 9.58, 15.673], [3.452, 9.596, 21.411], [4.57, 7.848, 21.699], [5.935, 0.845, 23.172], [2.08, 8.228, 19.137], [3.451, 6.102, 21.411], [4.568, 0.847, 21.697], [9.208, 10.732, 14.882], [1.677, 9.928, 17.076], [7.233, 9.591, 22.8], [3.452, 2.599, 21.409], [7.173, 8.144, 18.588], [8.703, 6.094, 21.411], [5.979, 2.591, 21.213], [8.378, 0.841, 23.222], [6.542, 3.434, 12.369], [7.564, 4.647, 16.834], [1.985, 9.595, 22.804], [4.883, 2.622, 15.373], [3.128, 4.349, 23.223], [5.562, 5.378, 17.31], [-0.021, 5.892, 18.028], [8.377, 4.34, 23.221], [4.567, 4.35, 21.697], [8.382, 7.843, 23.228], [7.23, 2.59, 22.798], [3.292, 0.66, 17.736], [7.0, 0.614, 18.627], [9.116, 4.682, 15.546], [1.982, 2.597, 22.799], [9.004, 7.467, 17.874], [0.686, 4.348, 23.173], [8.704, 9.591, 21.41], [0.78, 9.768, 19.028], [6.581, 3.704, 15.352], [9.822, 7.843, 21.703], [9.818, 4.342, 21.698], [0.733, 9.586, 21.22], [7.233, 6.092, 22.8], [7.6, 6.832, 16.227], [5.837, 9.496, 19.099], [3.134, 7.85, 23.23], [8.833, 1.144, 18.0], [9.959, 2.194, 16.746], [4.585, 9.63, 17.492], [4.665, 0.816, 19.541], [5.981, 9.589, 21.216], [5.94, 7.843, 23.173], [1.512, 6.449, 19.172], [1.183, 3.877, 14.644], [5.936, 4.346, 23.171], [1.982, 6.098, 22.803], [2.671, 5.762, 17.71], [0.729, 2.591, 21.215], [5.115, 4.328, 19.622], [-0.015, 2.292, 14.865], [5.98, 6.093, 21.215], [9.856, 0.836, 19.587], [0.73, 6.091, 21.217], [3.887, 0.635, 15.513], [8.196, 0.869, 11.983], [3.128, 0.849, 23.222], [8.702, 2.59, 21.407], [4.819, 7.752, 19.609], [0.691, 7.842, 23.178], [0.687, 0.847, 23.173], [7.916, 5.721, 18.588], [6.019, 6.184, 19.096], [10.199, 7.65, 16.131], [9.818, 0.842, 21.698], [7.527, 10.404, 13.712], [7.537, 2.989, 18.053], [2.059, 0.756, 19.207], [5.416, 1.005, 11.601], [10.032, 7.924, 19.56], [0.601, 5.64, 15.99], [4.879, 7.402, 16.015], [4.639, 9.369, 15.713], [3.922, 5.849, 16.436], [2.456, 6.383, 15.089], [4.567, 2.329, 17.413], [2.566, 7.616, 13.785], [1.304, 8.913, 14.113], [2.873, 4.694, 13.602], [2.6, 10.41, 14.143], [9.552, 9.726, 17.565], [3.927, 4.358, 15.431], [7.893, 4.482, 13.618], [1.338, 0.889, 14.947], [6.496, 6.972, 13.902]]}, "run_times": ["melt and quench of 2 cells with the learned potential PET-MAD, 64 runs (164 atoms): 1,995 to 9,779 s each on 4 vCPUs (AMD EPYC, Intel Xeon).", "r²SCAN relaxation, 128 runs (164 atoms): 112 to 1,323 s each on 16 vCPUs (AMD EPYC, Intel Xeon).", "HSE06 single point, 4 runs (164 atoms): 465 to 847 s each on 16 vCPUs (AMD EPYC, Intel Xeon)."]}